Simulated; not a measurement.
{"property": "capture of carriers at a defect's level", "host": "zinc-blende GaAs", "formula": "GaAs", "space_group": "F-43m", "defect": "Ga on a site of As next to Zn on a site of Ga", "symbol": "Ga_As–Zn_Ga", "level": "(+1/0)", "series": ["Capture at the levels of Ga_As–Zn_Ga in zinc-blende GaAs", "Capture at the (+1/0) level of Ga_As in zinc-blende GaAs, alone and with a neighbouring defect", "Capture at the (+1/0) level of Zn_Ga in zinc-blende GaAs, alone and with a neighbouring defect"], "method": "Every value is calculated by DFT, and not measured, in our plane-wave PAW DFT code. Each is under its method's name: the screened hybrid HSE06; DD-r²SCAN, which is r²SCAN with a share of 1/ε∞ = 0.086 of unscreened exact exchange; the middle-range hybrid HISS; or plain r²SCAN, whose gap is too narrow. The cell has 216 sites, on r²SCAN's lattice, with one mean-value k-point and smooth cutoffs centred on 300 eV (HSE06 and HISS) and 360 eV (DD-r²SCAN and r²SCAN). The defect's runs and the band edges take large frozen cores for As. Each charge's start came from a search of many sites, shapes and spins in r²SCAN and HSE06, on an earlier build. HSE06 relaxed those starts. To find two states that a downhill path joins, one charge's structure is then given the other charge and relaxed. Each method relaxed both states at those spins, and followed each along the line through the minima, with closed shells kept unpolarised. Lower electronic states were searched for at both minima's structures, and not at the other points. The points take a looser SCF tolerance than the default, which moved a test's energy by under 0.2 meV. Where the carrier leaves its orbital on the defect, the difference of the two curves is extended as a straight line. Levels have Kumagai and Oba's correction (Phys. Rev. B 89, 195205), and count from that method's own band edges. The ions beyond the cell are added, as a second vibration that a point charge displaces, to the relaxation energies, Huang–Rhys factors, light, barriers and cross-sections. Cross-sections follow Alkauskas, Yan and Van de Walle (Phys. Rev. B 90, 075202), on each method's anharmonic curves. All take HSE06's electron–phonon coupling with the bands within 26 meV of the edge, uncorrected for the cell's charge, and a point charge's Sommerfeld factor at HSE06's harmonic mean mass. That analysis is by our own code. There is no spin–orbit coupling, dispersion term, vibrational entropy or narrowing of the gap by vibrations.", "lab_check": {"result": "This kind missed most of the marks that were set before it was compared with measurements. Only its levels passed. The figures are HSE06's, mostly for Si, Ge and GaN, and no gate oxide or silicon nitride was checked.", "levels": "Passed in HSE06 and DD-r²SCAN, and missed in the other two. 55 of 57 were found, and missed by 0.13 eV on average (10% of the gap), and by up to 0.67. DD-r²SCAN's missed by 0.13, HISS's by 0.18 and r²SCAN's by 0.28. Differences within a host missed by 0.14 eV, which is 90% of their mean size, though those over 0.2 eV had the right sign in 93% of pairs. The only three in oxides (Ga₂O₃ and ZnO) were all about 0.4 eV too shallow (34 to 71% of their depth). HSE06's gaps of GaN and AlN are 8% too narrow, and the other hybrids' 5 to 16% too wide. Oxides' gaps may be further off.", "relaxation_energies": "Missed. 20 were too large by 0.17 eV on average (53% of the measured mean), as an offset and not a factor, and the other hybrids' were larger still. In GaN about 0.07 eV of that comes from how the measured ones are defined. Changes within a host were good to 28%, and those over 0.1 eV had the right sign in 96% of pairs. Ten phonon energies were 37% too low, largely as they leave out the ions beyond the cell.", "light": "Missed. All 16 energies were too low, by 0.45 eV on average (17%; DD-r²SCAN's missed by 12% and HISS's by 11%) and by up to 1.3 in ZnO, though changes over 0.2 eV within a host all had the right sign. Ten widths in GaN were within 11% on average, but their order was unreliable.", "cross_sections": "Missed badly. 30 of 44 got a value. The 16 that release under three times their relaxation energy were off by a median factor of 10, and by up to 10⁵. The other 14 were off by a median factor of about 6,000, and by up to 10¹⁰ or more, nearly all too low, as were all 7 at attractive centres.", "barriers": "Missed. The cross-sections' own had a value for only 11, which missed by 0.02 eV on average, or as much as their size. Of the 16 classical barriers on the curves, 8 were under 0.1 eV, and the rest were 0.12 to 2.3 eV. So a high barrier or a small cross-section here doesn't show that the real capture is slow."}, "known_error": "A random sample, of 69 levels of 25 defects, was repeated in HSE06 in a cell about twice as large, at one k-point. In gaps over 2 eV the levels moved by 0.3% of the gap on average, the relaxation energies by 1.5% of their mean and the barriers by 5% of theirs. In narrower gaps those were 1.3%, 7% and 27%, the last mostly in a few cases. Cross-sections typically moved under twofold, but at worst by over 10⁵ (in Ge). By the later, fuller set of those repeats, about one in nine distances between the minima, and one in seven Huang–Rhys factors, moved by 10% or more. Searching 26 crossings in all coordinates changed their barriers by about 20% of their mean, and lowered 5 by over 0.1 eV. In a small cell, VASP's HSE06 repeated 172 sums of the two relaxation energies to 0.3% of their mean in the wider gaps, and to 0.5% in the narrower. In one more it ended in another electronic state, and was 55% higher. A barrier that rests on an extended curve is rough. Searching 61 defects again, with three times the random moves, found a lower state at 7 of their 183 stable charges (4%).", "definitions": "Q is the mass-weighted distance along the straight line from the higher charge's minimum (x = 0) to the lower's (x = 1). A charge's relaxation energy is its energy at the other's structure above its own minimum. Its phonon energy is from the cell's curvature along Q about that minimum, and its Huang–Rhys factor counts the phonons in its relaxation. A barrier on the curves is the least classical energy at which the two states meet, with the carrier at its band's edge. Tunnelling or a crossing off the line can make a real activation energy far lower, and a repulsive centre's field adds to it. Marcus's is (released − λ)²/4λ, for the mean relaxation energy λ, where the two are within twofold. A capture is inverted if it releases more than the final charge's relaxation energy. Light's energies are vertical ones, between the level and that band's edge. They're given where they lie in the gap and both charges keep the carrier on the defect, and don't show that it glows. A width is at half height, for a Gaussian. It takes one vibration along the line for all those in the cell, and so is narrower than they would give wherever soft and stiff ones both take part. A cross-section is for direct capture by many phonons alone, into one final structure, and is the coefficient over √(3kT/m), with the density-of-states mass. It leaves out capture through excited or hydrogen-like states, other vibrations, Auger capture and light, so a real one can be far larger. The carrier is taken to be in its band, though many oxides trap holes by themselves. A host's atom between the sites, with an empty site beside it, has sometimes just swung aside by about 1 Å, with its bonds whole. A small v is a vacancy.", "notes_with_values_in_HSE06_unless_they_name_another_method": ["Some of these results are doubtful; see the notes after them."], "band_gap_eV": {"HSE06": 1.35, "DD-r²SCAN": 1.35, "HISS": 1.72, "r²SCAN": 0.96}, "level_above_valence_band_eV": {"HSE06": 0.01, "DD-r²SCAN": 0.0, "HISS": 0.1, "r²SCAN": -0.15}, "distance_between_the_minima_u½Å": {"HSE06": 2.6, "DD-r²SCAN": 2.38, "HISS": 2.64, "r²SCAN": 2.11}, "longest_move_of_an_atom_Å": {"HSE06": 0.13, "DD-r²SCAN": 0.12, "HISS": 0.15, "r²SCAN": 0.1}, "part_of_each_relaxation_energy_from_ions_beyond_the_cell_eV": 0.01, "states": [{"charge": 1, "net_spin_μB": 2, "structure_in_HSE06": "One Ga lies 0.32 Å from a 4-fold site of As, with 3 Ga at 2.54 to 2.57 Å and 1 Zn at 3.17 Å. One Zn lies 0.39 Å from a 4-fold site of Ga, with 3 As at 2.39 Å. Those two atoms are 3.17 Å apart.", "relaxation_is_a_rough_one_from_an_extended_curve_in": "HSE06, DD-r²SCAN and r²SCAN", "relaxation_energy_eV": {"HSE06": 0.19, "DD-r²SCAN": 0.17, "HISS": 0.23, "r²SCAN": 0.09}, "phonon_energy_meV": {"HSE06": 15, "DD-r²SCAN": 15, "HISS": 16, "r²SCAN": 13}, "Huang_Rhys_factor": {"HSE06": 12.0, "DD-r²SCAN": 11.0, "HISS": 14.0, "r²SCAN": 6.3}}, {"charge": 0, "net_spin_μB": 1, "structure_in_HSE06": "One Ga lies on a 4-fold site of As, with 3 Ga at 2.40 to 2.50 Å. One Zn lies 0.39 Å from a 4-fold site of Ga, with 3 As at 2.39 Å. Those two atoms are 3.13 Å apart.", "relaxation_energy_eV": {"HSE06": 0.25, "DD-r²SCAN": 0.23, "HISS": 0.3, "r²SCAN": 0.17}, "phonon_energy_meV": {"HSE06": 18, "DD-r²SCAN": 18, "HISS": 19, "r²SCAN": 18}, "Huang_Rhys_factor": {"HSE06": 14.0, "DD-r²SCAN": 12.0, "HISS": 15.0, "r²SCAN": 9.2}}], "electron_capture": {"reaction": "Ga_As–Zn_Ga(+1) + e⁻ → Ga_As–Zn_Ga(0)", "centre": "attractive", "energy_released_eV": {"HSE06": 1.34, "DD-r²SCAN": 1.35, "HISS": 1.61, "r²SCAN": 1.1}, "barrier_rests_on_an_extended_curve_in": "HSE06, DD-r²SCAN, HISS and r²SCAN", "barrier_on_the_curves_eV": {"HSE06": 0.9, "DD-r²SCAN": 1.04, "HISS": 1.16, "r²SCAN": 0.9}, "Marcus's_barrier_eV": {"HSE06": 1.43, "DD-r²SCAN": 1.68, "HISS": 1.71, "r²SCAN": 1.78}, "emitted_light_eV": {"HSE06": 1.09, "DD-r²SCAN": 1.13, "HISS": 1.31, "r²SCAN": 0.93}, "its_width_at_0_K_eV": {"HSE06": 0.16, "DD-r²SCAN": 0.16, "HISS": 0.18, "r²SCAN": 0.15}, "doubts_on_the_cross_section": "In HSE06 the capture releases over three times its relaxation energy, where one vibration gives far too little, and other routes usually take over. The coupling along the line is very weak, as it is where symmetry forbids it, so other vibrations, or a band just past the edge, may carry the capture. An attractive centre often captures much faster through its hydrogen-like states.", "direct_multiphonon_cross_section_at_300_K_cm²": {"HSE06": "under 1e-24", "DD-r²SCAN": "under 1e-24", "HISS": "under 1e-24", "r²SCAN": "under 1e-24"}, "in_HSE06": {"coupling_eV_per_u½Å": 0.0002, "coupling_taken_at": "Ga_As–Zn_Ga(+1)", "Sommerfeld_factor_at_300_K": 3.2}}, "hole_capture": {"reaction": "Ga_As–Zn_Ga(0) + h⁺ → Ga_As–Zn_Ga(+1)", "centre": "neutral", "energy_released_eV": {"HSE06": 0.01, "DD-r²SCAN": 0.0, "HISS": 0.1, "r²SCAN": -0.15}, "barrier_rests_on_an_extended_curve_in": "DD-r²SCAN", "barrier_on_the_curves_eV": {"HSE06": 0.05, "DD-r²SCAN": 0.05, "HISS": 0.02, "r²SCAN": 0.15}, "Marcus's_barrier_eV": {"HSE06": 0.05, "DD-r²SCAN": 0.05, "HISS": 0.02, "r²SCAN": 0.15}, "absorbed_light_that_frees_the_carrier_eV": {"HSE06": 0.26, "DD-r²SCAN": 0.22, "HISS": 0.4}, "direct_multiphonon_cross_section_at_300_K_cm²": {"HSE06": 4.1e-15, "DD-r²SCAN": 3.4e-15, "HISS": 2e-14}, "its_range_among_the_hybrids_in_decades": 0.8, "in_HSE06": {"coupling_eV_per_u½Å": 0.032, "coupling_taken_at": "Ga_As–Zn_Ga(+1)", "Sommerfeld_factor_at_300_K": 1.0, "coefficient_at_300_K_cm³_per_s": 6.2e-08, "cross_section_cm²": {"150 K": 1.4e-15, "450 K": 5.2e-15}, "its_activation_energy_near_300_K_eV": 0.02}}, "agreement_between_methods": {"the_level_lies": {"in the gap's lower half": "HSE06 and HISS", "outside the gap": "DD-r²SCAN and r²SCAN"}, "the_lower_barrier_on_the_curves_is": {"the hole's": "HSE06, DD-r²SCAN, HISS and r²SCAN"}, "the_electron's_capture_is": {"inverted": "HSE06, DD-r²SCAN, HISS and r²SCAN"}, "the_hole's_capture_is": {"not inverted": "HSE06, DD-r²SCAN, HISS and r²SCAN"}, "range_of_λ_among_the_hybrids_as_percent_of_its_mean": 29}, "atoms_in_HSE06": {"orbital_that_takes_the_carrier": "By Löwdin's projections at x = 0.5 and one k-point, which can make like atoms differ, it has 23% on Ga1 (mostly p) and 16% on Ga4 (mostly p), and 16% on the half of the atoms that is furthest from the defect.", "bonds_and_near_distances_that_change_most_Å_from_+1_to_0": ["Ga4–Ga1 2.573 → 2.399", "Ga3–Ga1 2.545 → 2.488", "Ga2–Ga1 2.543 → 2.498", "Ga4–As4 2.451 → 2.490", "Ga3–As6 2.425 → 2.461", "Ga2–As5 2.425 → 2.459"], "columns": "atom | place at x = 0, in Å from the defect's middle | move to x = 1, in Å | moments at x = 0 and 1, in μB | Bader charges likewise", "nearest_atoms": ["Ga1 | 0.91 -0.91 -0.92 | 0.01 0.00 0.07 | 0.46 0.21 | 0.11 0.07", "Zn1 | -0.91 0.91 0.92 | 0.00 0.00 -0.01 | 0.01 0.00 | 0.53 0.54", "As1 | -2.10 2.10 -0.78 | 0.00 0.00 -0.01 | 0.01 0.00 | -0.81 -0.81", "As2 | 0.79 2.10 2.10 | 0.01 -0.01 0.00 | 0.01 0.01 | -0.81 -0.81", "As3 | -2.10 -0.79 2.10 | 0.01 -0.01 0.00 | 0.01 0.01 | -0.81 -0.81", "Ga2 | -0.84 -2.23 -2.21 | 0.04 0.11 0.00 | 0.15 0.12 | 0.59 0.58", "Ga3 | 2.23 0.84 -2.21 | -0.12 -0.04 0.00 | 0.15 0.11 | 0.59 0.57", "Ga4 | 2.24 -2.24 0.84 | -0.09 0.08 -0.04 | 0.18 0.01 | 0.60 0.55", "As4 | 3.57 -3.57 -0.73 | 0.00 0.00 0.05 | 0.05 0.00 | -0.80 -0.81", "As5 | -2.15 -3.60 -0.70 | 0.04 0.04 -0.02 | 0.05 0.06 | -0.79 -0.79", "As6 | 3.60 2.15 -0.70 | -0.04 -0.04 -0.02 | 0.05 0.06 | -0.79 -0.79"]}, "curves_in_HSE06": {"columns": "x | Q in u½Å | the cell's energy in eV above its own minimum, of Ga_As–Zn_Ga(+1) | of Ga_As–Zn_Ga(0). Brackets mark a point that the curve leaves out, as one charge's electrons are changing their state there or before it, and a dash one that wasn't obtained.", "points": ["-4.16 | -10.80 | 2.556 | –", "-2.97 | -7.72 | 1.382 | –", "-1.90 | -4.93 | 0.586 | –", "-0.90 | -2.33 | 0.136 | (0.567)", "0.00 | 0.00 | 0.000 | 0.236", "0.25 | 0.65 | 0.011 | 0.136", "0.50 | 1.30 | 0.043 | 0.062", "0.75 | 1.95 | 0.096 | 0.016", "1.00 | 2.60 | (0.158) | 0.000", "1.75 | 4.54 | (0.350) | 0.158", "2.43 | 6.32 | – | 0.632", "3.07 | 7.98 | – | 1.436", "3.69 | 9.58 | – | 2.646"]}, "host_crystal": {"primitive_cell_Å": ["2.8340 -2.8341 0.0000", "-2.8340 0.0000 -2.8340", "2.8340 2.8341 0.0000"], "supercell_matrix": [[3, 6, 3], [3, 0, 3], [3, 0, -3]], "nearest_image_Å": 17, "means_over_directions_in_r²SCAN": {"optical_permittivity": 11.67, "static_permittivity": 13.6, "mean_longitudinal_optical_phonon_meV": 36}, "masses_of_one_band_and_valley_in_HSE06": {"electron": {"density_of_states": 0.061, "harmonic_mean": 0.061}, "hole": {"density_of_states": 0.58, "harmonic_mean": 0.13}}}, "notes_on_the_results": {"notes_with_values_in_HSE06_unless_they_name_another_method": ["In the search for starts Ga_As–Zn_Ga(+1) had another spin within 0.1 eV, so its spin is undecided.", "In r²SCAN the search's lowest Ga_As–Zn_Ga(+1) had a net spin of 0 μB, but that method's values here are at HSE06's spin.", "In DD-r²SCAN and r²SCAN the level lies outside the gap, so one of the two charges would give up its carrier to a band.", "In this host bonds that should be equal can come out slightly unequal. "]}, "run_times": ["HSE06 relaxation and search for lower electronic states in our DFT code, 3 runs (216 atoms): 42 to 82 s each on one H100.", "HSE06 in our DFT code: both charges' relaxations, the points of both curves, and the searches for lower electronic states (216 atoms): 304 s on one H100.", "HSE06 relaxation of the perfect supercell, and band edges in the primitive cell, in our DFT code (216 atoms): 13 s on one H200.", "HSE06 electron–phonon couplings with the band edges in our DFT code (216 atoms): 123 s on one H100.", "DD-r²SCAN in our DFT code: both charges' relaxations, the points of both curves, and the searches for lower electronic states (216 atoms): 566 s on one H100.", "DD-r²SCAN relaxation of the perfect supercell, and band edges in the primitive cell, in our DFT code (216 atoms): 17 s on one H100.", "HISS in our DFT code: both charges' relaxations, the points of both curves, and the searches for lower electronic states (216 atoms): 448 s on one H100.", "HISS relaxation of the perfect supercell, and band edges in the primitive cell, in our DFT code (216 atoms): 24 s on one H100.", "r²SCAN in our DFT code: both charges' relaxations, the points of both curves, and the searches for lower electronic states (216 atoms): 2,681 s on 32 vCPUs (Intel Xeon 6975P-C).", "r²SCAN relaxation of the perfect supercell, and band edges in the primitive cell, in our DFT code (216 atoms): 34 s on 32 vCPUs (AMD EPYC)."]}